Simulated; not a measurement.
{"formula": "La5CuS8", "space_group": "I-4", "property": "elastic stiffness", "method": {"name": "r²SCAN, from the stresses under small strains with the atoms relaxed, at 0 K", "program": "dft", "known_error": "In our tests of r²SCAN on semiconductors and insulators without moments, the bulk modulus was typically 6% from the measured one (167 crystals), and the shear modulus 4%, mostly too high (57)."}, "notes": ["The remaining notes are on the crystal's structure and ground state.", "r²SCAN puts Cu's and Ag's filled d levels too high, so such a compound's gap is typically 0.6 to 1.1 eV too narrow, and can close."], "caution": "Some of these results are doubtful; see the notes after them.", "values": {"bulk_modulus_GPa": null, "shear_modulus_GPa": null, "young_modulus_GPa": null, "poisson_ratio": null, "elastically_stable": null, "elastic_constants_GPa": null, "density_g_per_cm3": 5.13}, "structure": {"cell": {"a": 8.612, "c": 8.863}, "sites": [["La", "2a", 0, 0, 0], ["La", "8g", 0.1329, 0.2497, 0.6167], ["Cu", "2c", 0, 0.5, 0.25], ["S", "8g", 0.062, 0.1955, 0.2934], ["S", "8g", 0.0787, 0.3163, 0.9295]], "relaxed_in": "r²SCAN", "starting_structure": "a calculated one from the Alexandria database"}, "ground_state": {"method": "r²SCAN", "program": "dft", "energy_above_hull_meV_per_atom": 103, "magnetic_order": "none"}, "notes_on_the_results": {"notes": ["A strain of about 1% moves atoms by up to 1.44 Å, and that cell ends about 52 meV per atom below the relaxed crystal. So the crystal is unstable, or only a small barrier keeps it from a lower structure, and there are no reliable elastic constants. Atoms of the site Cu move furthest, one of them roughly along [1−1−1], under the strain ε₃ = +1%, ε₄ = −1.5%, ε₆ = +1.5% (x along a and y in the plane of a and b).", "A linear fit to the stresses all the same gives, in GPa, C₁₁ = 36.5, C₁₂ = 109, C₁₃ = 48.0, C₃₃ = 128, C₄₄ = 67.7, C₆₆ = 27.4, C₁₆ = 8.4 (atoms relaxed under strains of about 1%, x along a and y in the plane of a and b). By those the crystal would be mechanically unstable, but such a fit can't show that it is. These numbers may be far off, and don't count as results.", "That fit includes the lower structure's stress, so its numbers aren't this crystal's."]}, "run_times": {"this_property": ["r²SCAN relaxation in a fixed cell for the elastic constants, 4 runs (14 atoms, 4×4×4 k-mesh): from 33 s (8 steps) to 91 s (12 steps) on 16 vCPUs (AMD EPYC), summing to 4.1 min."]}}